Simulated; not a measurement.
{"formula": "ScGa7N8", "space_group": "Cm", "property": "point defect", "of": {"defect": "Ga on N's site", "site": ["N", "2a", 0.6937, 0, 0.0023]}, "method": {"name": "r²SCAN supercell at one k-point, searched from several starting structures in PBEsol, relaxed in VASP, given its energies by single points in our DFT code, corrected for its size, and set against HSE06's band edges, with VASP's changes of energy in a larger supercell of 128 atoms", "program": "VASP 6.6.1 for the supercells' structures, with our DFT code for their energies, our DFT code for the band edges and the permittivity, our DFT code for the search for higher spins, and pydefect 0.10.1 for the correction", "known_error": "This sort of defect wasn't checked systematically, but donors' levels deeper than 0.1 eV were 0.4 eV from measured ones on average, and anion vacancies' 0.6 eV; formation energies were 0.5 eV off for Schottky and Frenkel pairs, nearly all in halides, and a like calculation of neutral oxygen vacancies was 0.8 eV off; those tests had no larger supercell. All those tests but the oxygen vacancies' had VASP's energies for the supercells, and not our DFT code's. For those energies the cells weren't relaxed again in our DFT code, which would usually change the energies only slightly. A capture's relaxation and emission peak are more sensitive to that."}, "notes": ["The remaining notes are on the crystal's structure and ground state.", "The gap in r²SCAN is typically 20 to 30% too narrow, by our tests."], "caution": "Some of these results are doubtful; see the notes after them.", "values": {"host_band_gap_eV": 3.38, "stable_charges": [4, 2, 1, 0, -1, -2], "further_charges_may_be_stable": true, "transition_levels": [{"charges": "+4/+2", "above_valence_band_eV": 1.22, "below_conduction_band_eV": 2.17}, {"charges": "+2/+1", "above_valence_band_eV": 1.77, "below_conduction_band_eV": 1.62}, {"charges": "+1/0", "above_valence_band_eV": 1.93, "below_conduction_band_eV": 1.46}, {"charges": "0/-1", "above_valence_band_eV": 2.6, "below_conduction_band_eV": 0.78}, {"charges": "-1/-2", "above_valence_band_eV": 3.16, "below_conduction_band_eV": 0.22}], "formation_energy_with_fermi_level_at_valence_band_top_eV": {"+4": -1.39, "+3": 0.28, "+2": 1.04, "+1": 2.81, "0": 4.73, "-1": 7.33, "-2": 10.5}, "formation_energy_with_fermi_level_in_mid_gap_eV": 4.42, "growth_for_these_energies": {"favours_the_defect": "most", "chemical_potentials_from_elements_at_0_K_eV": {"Ga": 0.0, "N": -1.31}, "in_equilibrium_with": ["the phases into which the crystal would decompose, in its place", "elemental Ga", "solid ScN from the Materials Project"]}, "opposite_growth": {"chemical_potentials_from_elements_at_0_K_eV": {"Ga": -0.28, "N": -1.03}, "in_equilibrium_with": ["the phases into which the crystal would decompose, in its place", "N₂ gas at 1000 K and 1 bar", "solid ScN from the Materials Project"], "adds_to_formation_energy_eV": 0.55}, "unpaired_electrons": {"+4": 0, "+2": 2, "+1": 1, "0": 2, "-1": 1, "-2": 0}}, "structure": {"cell": {"a": 10.434, "b": 6.445, "c": 7.64, "beta": 133}, "sites": [["Sc", "2a", 0, 0, 0], ["Ga", "2a", 0.0884, 0, 0.6671], ["Ga", "2a", 0.504, 0, 0.0043], ["Ga", "2a", 0.5812, 0, 0.6645], ["Ga", "4b", 0.2518, 0.2526, 0.5012], ["Ga", "4b", 0.338, 0.248, 0.1709], ["N", "2a", 0.1984, 0, 0.9997], ["N", "2a", 0.2771, 0, 0.6679], ["N", "2a", 0.6937, 0, 0.0023], ["N", "2a", 0.7623, 0, 0.6538], ["N", "4b", 0.027, 0.2599, 0.1763], ["N", "4b", 0.4406, 0.2518, 0.5021]], "relaxed_in": "r²SCAN", "starting_structure": "an ordered model of a disordered alloy, made by putting other elements into a structure from the Materials Project or the Crystallography Open Database and relaxing it with the learned potential PET-OMat"}, "ground_state": {"method": "r²SCAN", "program": "our DFT code", "energy_above_hull_meV_per_atom": 71, "magnetic_order": "none"}, "notes_on_the_results": {"notes": ["Charges from +4 to −2 were calculated, in a supercell of 64 atoms whose images lie 10.0 Å apart. There, at one mean-value k-point, away from Γ, VASP relaxed 157 defect structures with PBEsol, and then, with r²SCAN, the best at each charge that the defect held. A relaxation stops, often at its first step in the second functional, once it is predicted to gain under 4 meV more in the first or 8 meV in the second, and that gain is counted. One that runs out of steps may have up to 50 meV left. The size correction (after Kumagai and Oba) uses a static permittivity of 10.1 to 11.2 by axis. Each of three sites of N had its own search through the charges. The numbers here are for the site N3, on which the defect costs least in r²SCAN, to within 0.05 eV, at a charge of 0. Of the six sites that N has, only three were calculated.", "Aligned by the mean electrostatic potential, HSE06's valence-band top lies 0.53 eV below r²SCAN's, and its conduction-band bottom 0.28 eV above r²SCAN's, whose gap is 2.56 eV with the supercell's settings. Unless it is said below, a deep level stays put while those edges move, so its depth changes by that edge's shift.", "The formation energies and levels are from single points in our DFT code with r²SCAN, at the same k-point, on the structures that VASP relaxed: the perfect cell's and the defect's at charges of +4, +3, +2, +1, 0, −1 and −2. The elements' energies are our DFT code's too, as the chemical potentials are. The structures, the spins, the orbitals that decide which states count, the changes in the larger supercell and the relaxation that follows a capture are VASP's. So are r²SCAN's own gap and band edges above. Any other structure's energy is VASP's, plus the two codes' difference at the nearest of those charges.", "With r²SCAN, VASP also relaxed the states that are stable or nearly so in a larger supercell, of 128 atoms whose images lie 12.3 Å apart, and corrected them likewise. That changed their energies by +0.86 eV at +4, +0.44 eV at +3, +0.01 eV at +2, +0.18 eV at +1, +0.22 eV at 0, +0.19 eV at −1 and +0.32 eV at −2. The results include those changes, while the structures, the relaxation that follows a capture and any other state's energy are the first cell's. Counting from the valence-band top, the first cell alone gave (+4/+1) at 1.63 eV; (+1/0) at 1.88 eV; (0/−1) at 2.63 eV; (−1/−2) at 3.03 eV. A still larger cell might move (−1/−2) and the formation energy by up to as much again, either way.", "The level (+4/+2) takes more than one electron at once (negative U), and there the charge +3 lies 0.45 eV higher.", "At a charge of −2, it has 4 Ga at 2.24 Å and 1 Sc at 2.81 Å, where N had 4 Ga at 1.98 Å. At a charge of −1, with one unpaired electron and 54% of the atoms' spin on three Ga, it has 4 Ga at 2.25 to 2.29 Å and 1 Sc at 2.92 Å, where N had 4 Ga at 1.98 Å. At a charge of 0, with two unpaired electrons, it has 4 Ga at 2.27 to 2.34 Å and 1 Sc at 3.02 Å, where N had 4 Ga at 1.98 Å and 1 Sc at 3.21 Å. At a charge of +1, with one unpaired electron and 47% of the atoms' spin on two Ga, it has 4 Ga at 2.28 to 2.43 Å and 1 Sc at 3.12 Å, where N had 4 Ga at 1.98 Å and 1 Sc at 3.21 Å. At a charge of +2, with two unpaired electrons and 31% of the atoms' spin on one Ga, it has 4 Ga at 2.38 to 2.63 Å, where N had 4 Ga at 1.98 Å, and one Ga atom has moved 0.8 Å away from the defect's site.", "These energies put the crystal 71 meV per atom above its competing phases of other formulas, so it is taken as level with them, which narrows the chemical potentials' range or fixes them.", "Where a closed shell's last filled and first empty orbitals lay close in energy and were at least partly localised, our DFT code relaxed it in r²SCAN both without spin and as a triplet, in the first supercell. For the charge of +2, where they lay 0.64 eV apart, the triplet was then relaxed in VASP too, and there it lies 0.16 eV lower than the closed shell, and so takes its place. The spins' order may differ in the larger supercell, where they weren't compared. No state with opposed spins and no net moment was sought.", "No figures are given for its capture of an electron at a charge of +4, since the larger supercell changed the energies of the two charges very unequally, but the atoms' relaxation between them was calculated only in the smaller one.", "That near the conduction-band bottom, and at so high a charge, (−1/−2) may not lie in the gap at all, given the error of the correction for the cell's size.", "The levels on the other sites are only for information, and are from r²SCAN's energies in the first supercell, counted from HSE06's valence-band top. On N5 it costs 0.21 eV less in mid-gap, and has (+4/+2) at 1.68 eV; (+2/+1) at 1.93 eV; (+1/0) at 2.33 eV. On N4 it costs 0.25 eV less in mid-gap, and has (+4/+2) at 1.74 eV; (+2/+1) at 2.06 eV; (+1/0) at 2.43 eV.", "N₂ is taken as no richer than at 1000 K and 1 bar, and all else is at 0 K. With the Fermi level less than 0.35 eV above the valence-band top its energy is below zero, so it would form until it had pushed the Fermi level back. No growth is in equilibrium with so unstable a crystal. Its own atoms' chemical potentials are on average 0.07 eV higher than those that are used, and one element's may be several times that, which would shift the formation energies, but not the levels.", "The size correction reaches 2.5 eV in the first supercell, so the energy at a charge of +4 and +3 is less sure. The level (−1/−2) lies inside r²SCAN's own conduction band, and would leave the gap if it moved with that edge to HSE06's. The charge +1 is stable by only 0.08 eV, which is within this method's error, so it may not be stable at all. Its structure at a charge of +4 isn't described here, and may differ by bonds that are broken or made. No charge more positive than +4 was calculated, though it may reach one, so a level may be missing, and the formation energy too high. Each charge's spin was chosen in PBEsol, unless a triplet was run as above, and at a k-point that splits degenerate levels, so a higher one may be the true one. Only the nearest neighbours are listed, so longer bonds may be left out. An element's sites are numbered in the order in which the structure lists them. HSE06 often makes so wide a gap too narrow, by a few tenths of an eV or, in the widest, by over 2 eV, so levels may lie further from one edge or both than is given, and one just inside the true gap may be missed. The edges' error also passes into the formation energies of charged states, and of those with a shallow or localised carrier."]}, "run_times": {"this_property": ["Our DFT code, r²SCAN single point, 9 runs: from 11 s (16 atoms, 45 k-points) to 1.8 min (64 atoms, 1 k-point, spin-polarised, charged cell) on 4 vCPUs (Intel Xeon), summing to 6.6 min.", "Our DFT code, HSE06 single point with band energies (16 atoms, 45 k-points, bands at 5 k-points): 92 s on 16 vCPUs (AMD EPYC).", "Our DFT code, r²SCAN single point with band energies (16 atoms, 100 k-points, bands at 4 k-points): 21 s on 4 vCPUs (AMD EPYC).", "Our DFT code, r²SCAN DFPT Γ-point phonons, permittivity and Born charges with their ground state (16 atoms, 96 k-points, further k-points of its own for the field's response): 2.6 min on 4 vCPUs (AMD EPYC 9R45).", "pydefect, finite-size charge corrections, 142 runs: 1 to 4 s each on 4 vCPUs, summing to 5.8 min.", "Our DFT code, r²SCAN relaxation of a supercell's atoms, to compare its spins, 2 runs (64 atoms, 1 k-point): 44 s (2 steps) and 2.3 min (spin-polarised, 6 steps) on 4 vCPUs (Intel Xeon).", "Its runs, timed or not, include those on the perfect crystal, and any on an element, but not those behind its hull of competing phases."]}}